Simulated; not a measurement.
{"formula": "IrAl4Ge", "space_group": "I4_1/amd", "property": "surface energy and work function", "of": {"face": "(1 1 2)", "termination": "Al, with Al at 0.16 Å and IrGe at 0.94 Å beneath it as cut"}, "method": {"name": "r²SCAN on a slab", "program": "dft", "known_error": "In our r²SCAN tests, work functions were 0.2 eV too low on average and up to 0.7 (37 faces of 16 crystals), and five elements' mean surface energies within 21% of measurement; compounds' are untested."}, "notes": ["The surface stress is rough: in our test on one face of a metal, it went from 0.8 to 1.9 N/m with the mesh and the thickness.", "The cut breaks 9.8 Al–Al (2.72 to 2.96 Å), 6.5 Al–Ge (2.66 Å) and 6.5 Ir–Al (2.50 Å) bonds per nm², besides 6.5 Al–Al (2.99 Å) contacts, for the two new faces together.", "The slab is bare and stoichiometric. A learned potential (PET-OMat) chose its cut and starting positions, from which r²SCAN relaxed it. A reconstruction may have been missed, and no other thickness was tried.", "The values leave out spin–orbit coupling."], "values": {"surface_energy_J_per_m2": 1.18, "work_function_eV": 4.37, "tensile_surface_stress_averaged_over_directions_N_per_m": 0.9, "outer_atoms_move_out_from_slab_middle_A": {"Al": -0.2}}, "structure": {"origin_choice": 2, "cell": {"a": 5.985, "c": 11.818}, "sites": [["Ir", "4a", 0, 0.75, 0.125], ["Al", "16f", 0.227, 0, 0], ["Ge", "4b", 0, 0.25, 0.375]], "relaxed_in": "r²SCAN", "starting_structure": "a calculated one from the Alexandria database", "slab": {"atoms": 36, "thickness_A": 10.3, "surface_cell": {"a": 7.27, "b": 8.46, "gamma": 90.0}}}, "ground_state": {"method": "r²SCAN", "program": "dft", "energy_above_hull_meV_per_atom": 0, "magnetic_order": "none"}, "run_times": {"this_property": ["The learned potential PET-OMat, first guess at the structure, which DFT may not use (12 atoms): 7 s on 4 vCPUs (Intel Xeon).", "The learned potential PET-OMat, screening and relaxations of candidate slabs, 3 runs (at most 112 atoms): from 55 s (1 face) to 4.5 min (12 faces) on 16 vCPUs (AMD EPYC), summing to 6.9 min.", "r²SCAN relaxation in a fixed cell, 6 runs (cell with vacuum): from 16 s (24 atoms, 49 k-points, 4 steps) to 57 s (48 atoms, 20 k-points, 7 steps) on 16 vCPUs (AMD EPYC), summing to 3.3 min.", "r²SCAN single point, 11 runs: from 17 s (12 atoms, 1,100 k-points) to 60 s (24 atoms, 520 k-points) on 16 vCPUs, summing to 6.0 min.", "Together these used 4.3 vCPU-hours.", "These runs were for 6 cuts of its faces together."]}}